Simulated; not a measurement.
{"formula": "K2GeF6", "space_group": "P6_3mc", "property": "surface energy and band edges", "of": {"face": "(1 0 -1 2)", "terminations": ["2 F, with K at 0.45 Å beneath it as cut", "2 F, with 2 F at 0.12 Å and Ge at 0.27 Å beneath it as cut"]}, "method": {"name": "r²SCAN on a slab", "program": "dft"}, "notes": ["The cut breaks 25.9 K–F (2.80 to 3.05 Å) and 1.3 Ge–F (1.81 Å) bonds per nm², for the two new faces together.", "The slab's two sides differ, so its energy and stress are their means, and any pair of numbers is in the order of the terminations.", "The slab is bare and stoichiometric. A learned potential (PET-OMat) chose its cut.", "The remaining notes are on the crystal's structure and ground state.", "The gap of a halide in r²SCAN is typically 25 to 35% too narrow, by our tests."], "caution": "Some of these results are doubtful; see the notes after them.", "structure": {"cell": {"a": 5.696, "c": 9.26}, "sites": [["K", "2a", 0, 0, 0], ["K", "2b", "1/3", "2/3", 0.2237], ["Ge", "2b", "1/3", "2/3", 0.8402], ["F", "6c", 0.1811, 0.8189, 0.7327], ["F", "6c", 0.4817, 0.5183, 0.9546]], "relaxed_in": "r²SCAN", "starting_structure": "a calculated one from the Materials Project", "slab": {"atoms": 108, "thickness_A": 20.3, "surface_cell": {"a": 5.7, "b": 13.53, "gamma": 90.0}}}, "values": {"mean_surface_energy_J_per_m2": null, "ionisation_energy_eV": null, "electron_affinity_eV": null}, "ground_state": {"method": "r²SCAN", "program": "dft", "energy_above_hull_meV_per_atom": 0, "magnetic_order": "none"}, "notes_on_the_results": {"notes": ["As cut, the slab has an electric field inside, from a polar cut or from charge that passes between its sides, and it wasn't relaxed. Another termination of this face needn't have one. Such a field tilts a slab's levels, and makes its energy depend on its thickness. So its figures are unreliable, and none is given as a value."], "on_the_method": {"known_error": "None applies, since it gives no value."}}, "run_times": {"this_property": ["The learned potential PET-OMat, first guess at the structure, which DFT may not use (18 atoms): 10 s on 4 vCPUs (AMD EPYC).", "The learned potential PET-OMat, screening and relaxations of candidate slabs, 5 runs (at most 128 atoms): from 82 s to 6.0 min (both of those: 1 face) on 16 vCPUs, summing to 18 min.", "r²SCAN single point, 11 runs: from 18 s (54 atoms, 16 k-points, cell with vacuum) to 34 min (180 atoms, 25 k-points, cell with vacuum) on 16 vCPUs (Intel Xeon), summing to 50 min.", "r²SCAN single point, 3 runs: from 26 s (18 atoms, 64 k-points) to 77 s (54 atoms, 6 k-points, cell with vacuum) on 4 vCPUs (Intel Xeon), summing to 2.3 min.", "r²SCAN single point, 5 runs: from 11 s (18 atoms, 81 k-points) to 1.9 min (54 atoms, 12 k-points, cell with vacuum) on 4 vCPUs, summing to 2.9 min.", "r²SCAN relaxation in a fixed cell (54 atoms, 6 k-points, cell with vacuum, 5 steps): 2.0 min on 4 vCPUs (Intel Xeon Platinum 8488C).", "r²SCAN relaxation in a fixed cell, 3 runs (cell with vacuum, 5 steps): from 67 s (108 atoms, 4 k-points) to 93 s (72 atoms, 4 k-points) on 16 vCPUs (Intel Xeon), summing to 3.9 min.", "r²SCAN single point with band energies, 2 runs (cell with vacuum): 2.1 min (90 atoms, 12 k-points, bands at 18 k-points) and 3.4 min (108 atoms, 9 k-points, bands at 12 k-points) on 16 vCPUs (Intel Xeon).", "r²SCAN single point with band energies, 2 runs (18 atoms, bands at 1 k-point): 10 s (48 k-points) and 11 s (32 k-points) on 4 vCPUs (Intel Xeon).", "HSE06 single point, 3 runs: from 19 s (18 atoms, 32 k-points) to 2.3 min (54 atoms, 6 k-points, cell with vacuum) on 16 vCPUs (Intel Xeon), summing to 4.7 min.", "Together these used 22 vCPU-hours.", "These runs were for 7 cuts of its faces together."]}}